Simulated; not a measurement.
{"property": "hyperfine couplings of a paramagnetic defect, as ESR and ENDOR would see them", "host": "zinc-blende GaP", "formula": "GaP", "defect": "Cr on a site of Ga", "symbol": "Cr_Ga", "charge": -2, "spin_S": "5/2", "method": "Every coupling is calculated by DFT, and not measured, in the plane-wave PAW program VASP 6.6.1 (a patched build), with the tensors as in Szász, Hornos, Marsman and Gali (Phys. Rev. B 88, 075202). Each is under its method's name: the screened hybrid HSE06; DD-PBE0, an unscreened hybrid with a share of 1/ε∞ = 0.107 of exact exchange (with ε∞ from r²SCAN in our DFT code); the meta-GGA r²SCAN; or the GGA PBEsol. With less exact exchange a trapped carrier tends to spread further. The cell has 216 sites, on r²SCAN's lattice from our DFT code, with one mean-value k-point, a cutoff of 400 eV and the PAW files Cr_pv, Ga_GW and P_GW. The starting structure and the spin came from an earlier search over sites, shapes and spins, in r²SCAN and HSE06 in our DFT code. HSE06 relaxed it at that spin, aiming at forces under 0.05 eV/Å. Each method was then made self-consistent at that one structure and spin, from HSE06's orbitals. To show the one k-point's error, which is probably smaller in the hybrids, PBEsol was also run on a 2×2×2 Monkhorst–Pack mesh. The contact term includes VASP's perturbative term for the core's polarisation at Cr, which VASP finds with a GGA's potential in every method. It leaves out the frozen core's polarisation at Ga and P. No quadrupole coupling is given for Ga, as the field gradient there depends too much on the PAW file or on spin–orbit coupling. No zero-field splitting is given, since this method can't give one for spins on heavier atoms or on separate anions. The calculation is scalar-relativistic, with no spin–orbit coupling, and so has no g shift and no orbital term. It has no vibrations either. Nuclear spins, moments and abundances are from EasySpin's table, after Stone (IAEA INDC(NDS)-0658 and 0650).", "lab_check": "For transition-metal guests' own nuclei, the method missed its check against 28 measured couplings: HSE06's median error in a coupling's size was 39%, with 8 within 30%. DD-PBE0's was 39%, r²SCAN's 51% and PBEsol's 48%. Even the 16 d³ and d⁵ ions of V to Fe, which have little orbital moment, were all too small in size in HSE06, by 30 to 57%. The 5 d⁷ and d⁸ ions of Co, Ni and Cu, whose orbital term is left out, were all too large, by 15 to 216%. For nuclei other than transition-metal guests' own, the method passed its check against 73 measured couplings of 45 centres: HSE06's median error in a coupling's size was 7%, with 65 within 30%. DD-PBE0's was 7%, r²SCAN's 10% and PBEsol's 19%. HSE06's median error in 16 measured quadrupole couplings' sizes was 8%, and 58 of 71 centres had the point group of their source's model. Signs weren't checked, and many of the measured values were read from abstracts or from others' tables. Another 8 measured centres have no finished calculation.", "known_error": "In tests in HSE06 on a few centres, the largest coupling of the atom with the most spin changed by up to 7% in a cell twice as large (5 centres, in SiC, AlN, Si₃N₄ and HfO₂), by up to 3% with a higher cutoff and finer grids (9 centres), and by under 1% when relaxed further (10). In the first two of those tests, weaker couplings changed by up to 11% and 6%. All of those were at the Γ point. For five more centres in smaller cells of InGaZnO₄, In₂O₃ and ZnO, three of them at a mean-value point, the higher cutoff and finer grids changed none by over 4%. In narrower gaps the spin reaches further, and the errors are larger: for Se⁺ in Si, in PBEsol, 512 sites on a mesh changed the nearest Si's coupling by about 20%, and a weaker one by over a factor of two. Each PAW file was tested on a few small radicals or free ions, against all-electron X2C in PySCF in the same functional, with the coupling's operator by our own code. Each isotope below has VASP's error in a for the worst test with s-like spin, and for the worst with pure p or d spin, whose a comes from polarisation alone, where there was such a test. Those errors are percentages of the all-electron HSE06 value, and a positive one lies on the side away from zero. With p or d spin, much of r²SCAN's and PBEsol's difference from HSE06 in a is this error in the core's treatment, so b and the atoms' spins compare the functionals more fairly. The field gradients weren't tested in that way. Quadrupole couplings of B, Zn, Ga, Ge and In may be somewhat off. Searching 47 defects again, with three times the random moves, found a state that was over 0.1 eV lower at 5 of their 154 stable charges (3%), all in oxides.", "definitions": "Couplings are for H = S·A·I, with the state's whole spin S, and include the sign of the isotope's magnetic moment. The isotropic part a is the contact term. The axial part b is half of the dipolar principal value of largest size, so an axial tensor has a + 2b along its axis and a − b across it. At g = 2, 28.0 MHz splits a line by 1 mT. Vzz is the electric field gradient's principal value of largest size, and η is |Vxx − Vyy|/|Vzz|. In the methods other than HSE06, b and Vzz are from the principal values whose axes lie nearest to HSE06's. An atom's spin is the net spin, in electrons, of all the space that is nearer to it than to any other atom, so a vacancy's is shared among its neighbours. The parts by angular momentum are those within its PAW sphere, which misses much of a diffuse orbital and can take in some of a neighbour's. Places are in Å from the defect's middle. They and the axes are in the Cartesian frame of the primitive cell below. A small v is a vacancy.", "notes": ["Spin lies in the d shell of Cr. Except in high-spin d⁵ and octahedral d³, the missing orbital term can change its couplings by up to a factor of three, or even their sign."], "structure_in_HSE06": {"in_words": "One Cr lies on a 4-fold site of Ga, with 4 P at 2.40 Å.", "atoms_as_element_x_y_z_spin": ["Cr 0.00 0.00 0.00 4.26", "P 1.38 1.38 1.38 0.04", "P -1.38 1.38 -1.38 0.04", "P -1.39 -1.38 1.38 0.04", "P 1.38 -1.38 -1.39 0.04"]}, "spin_on_all_atoms_by_element": {"HSE06": {"Cr": 4.26, "Ga": 0.38, "P": 0.36}, "DD-PBE0": {"Cr": 4.11, "Ga": 0.43, "P": 0.46}, "r²SCAN": {"Cr": 4.09, "Ga": 0.45, "P": 0.46}, "PBEsol": {"Cr": 3.9, "Ga": 0.52, "P": 0.58}, "PBEsol on the mesh": {"Cr": 3.9, "Ga": 0.52, "P": 0.58}}, "isotopes": {"⁵³Cr": {"I": "3/2", "γ/2π_MHz/T": -2.411, "Q_barn": -0.15, "natural_abundance_percent": 9.501, "tests_on_radicals": {"with pure d spin": {"all_electron_a_in_HSE06_MHz": 62.9, "VASP's_error_percent": {"HSE06": 1, "r²SCAN": 27, "PBEsol": 7}}}}, "³¹P": {"I": "1/2", "γ/2π_MHz/T": 17.251, "natural_abundance_percent": 100.0, "tests_on_radicals": {"with s-like spin": {"all_electron_a_in_HSE06_MHz": 1159, "VASP's_error_percent": {"HSE06": 2, "r²SCAN": -4, "PBEsol": 3}}, "with pure p spin": {"all_electron_a_in_HSE06_MHz": 131, "VASP's_error_percent": {"HSE06": 14, "r²SCAN": -21, "PBEsol": 31}}, "VASP's_error_in_b_in_HSE06_percent": -1}}, "⁶⁹Ga": {"I": "3/2", "γ/2π_MHz/T": 10.248, "Q_barn": 0.171, "natural_abundance_percent": 60.108, "tests_on_radicals": {"with s-like spin": {"all_electron_a_in_HSE06_MHz": 1783, "VASP's_error_percent": {"HSE06": 1, "r²SCAN": -4, "PBEsol": 1}}, "with pure p spin": {"all_electron_a_in_HSE06_MHz": -310, "VASP's_error_percent": {"HSE06": 6, "r²SCAN": 39, "PBEsol": 2}}, "VASP's_error_in_b_in_HSE06_percent": 3}}}, "about_the_shells": "No symmetry was imposed on the runs. The approximate point group has those of the crystal's operations that keep the nearby atoms within 0.07 Å (0.2 Å in a flexible network, if its bonds match), and the main spins and their couplings within 15%, in HSE06 or on a mesh if one was run. Spins and tensors are averaged over it, since the supercell and its k-point often have less symmetry than the defect. Where they split like nuclei by more than that, the group found is too low. A shell is the nuclei of one element that lie about as far from the defect's middle and whose principal values match within about 5% of the largest, by symmetry or by chance. Its values are their mean, and its place, neighbours and axis are those of one of them. Only the defect's own atoms, those with the most spin and the most strongly coupled are given, and none that lies nearly as close to the defect's image in the next cell. The values are for one frozen structure, whose spin can be gathered on fewer atoms than ESR finds. A real centre that hops or tunnels between like distortions shows their average, and one on another of the host's sites may differ.", "approximate_point_group": "Td", "shells": [{"nucleus": "⁵³Cr", "count": 1, "role": "the defect's own and the one with the most spin in HSE06", "place_Å": "0.00 0.00 0.00", "neighbours": "4 P at 2.40 Å", "spin_on_each_atom": {"HSE06": 4.261, "DD-PBE0": 4.108, "r²SCAN": 4.093, "PBEsol": 3.897, "PBEsol on the mesh": 3.898}, "spin_in_its_sphere_in_HSE06": {"s": 0.039, "p": 0.076, "d": 3.744}, "isotropic_a_MHz": {"HSE06": 15.0, "DD-PBE0": 13.2, "r²SCAN": 6.07, "PBEsol": 11.4, "PBEsol on the mesh": 11.4}, "core's_part_of_a_in_HSE06_MHz": 43.4, "axial_b_MHz": {"HSE06": 0.0, "DD-PBE0": 0.0, "r²SCAN": 0.0, "PBEsol": 0.0, "PBEsol on the mesh": 0.0}, "principal_values_in_HSE06_MHz": [15.0, 15.0, 15.0], "quadrupole_coupling_eQVzz/h_MHz": {"HSE06": 0.0, "DD-PBE0": 0.0, "r²SCAN": 0.0, "PBEsol": 0.0, "PBEsol on the mesh": 0.0}}, {"nucleus": "³¹P", "count": 4, "place_Å": "-1.39 -1.38 1.38", "from_the_nearest_atom_with_the_most_spin_Å": 2.4, "neighbours": "3 Ga at 2.31 Å and 1 Cr at 2.40 Å", "spin_on_each_atom": {"HSE06": 0.038, "DD-PBE0": 0.049, "r²SCAN": 0.044, "PBEsol": 0.063, "PBEsol on the mesh": 0.063}, "spin_in_its_sphere_in_HSE06": {"s": -0.01, "p": -0.041, "d": 0.022}, "isotropic_a_MHz": {"HSE06": -40.3, "DD-PBE0": -34.4, "r²SCAN": -36.9, "PBEsol": -30.3, "PBEsol on the mesh": -30.3}, "axial_b_MHz": {"HSE06": -1.07, "DD-PBE0": -0.72, "r²SCAN": -0.72, "PBEsol": -0.25, "PBEsol on the mesh": -0.25}, "principal_values_in_HSE06_MHz": [-42.5, -39.3, -39.3], "axis_of_b_in_HSE06": "-0.58 -0.58 0.58"}, {"nucleus": "⁶⁹Ga", "count": 12, "place_Å": "2.71 -2.71 -0.05", "from_the_nearest_atom_with_the_most_spin_Å": 3.83, "neighbours": "4 P at 2.31 to 2.38 Å", "spin_on_each_atom": {"HSE06": 0.026, "DD-PBE0": 0.028, "r²SCAN": 0.029, "PBEsol": 0.031, "PBEsol on the mesh": 0.031}, "spin_in_its_sphere_in_HSE06": {"s": 0.011, "p": 0.007, "d": 0.003}, "isotropic_a_MHz": {"HSE06": 34.4, "DD-PBE0": 38.2, "r²SCAN": 40.4, "PBEsol": 40.4, "PBEsol on the mesh": 40.5}, "axial_b_MHz": {"HSE06": 0.62, "DD-PBE0": 0.6, "r²SCAN": 0.69, "PBEsol": 0.56, "PBEsol on the mesh": 0.56}, "principal_values_in_HSE06_MHz": [35.7, 33.9, 33.7], "axis_of_b_in_HSE06": "0.48 -0.48 0.74"}, {"nucleus": "³¹P", "count": 12, "place_Å": "4.10 -1.36 -4.11", "from_the_nearest_atom_with_the_most_spin_Å": 5.97, "neighbours": "4 Ga at 2.35 to 2.37 Å", "spin_on_each_atom": {"HSE06": 0.011, "DD-PBE0": 0.013, "r²SCAN": 0.014, "PBEsol": 0.015, "PBEsol on the mesh": 0.015}, "spin_in_its_sphere_in_HSE06": {"s": 0.003, "p": 0.004}, "isotropic_a_MHz": {"HSE06": 10.2, "DD-PBE0": 12.3, "r²SCAN": 13.2, "PBEsol": 15.2, "PBEsol on the mesh": 15.2}, "axial_b_MHz": {"HSE06": 0.67, "DD-PBE0": 0.76, "r²SCAN": 0.77, "PBEsol": 0.82, "PBEsol on the mesh": 0.82}, "principal_values_in_HSE06_MHz": [11.5, 9.58, 9.47], "axis_of_b_in_HSE06": "-0.59 0.55 0.59"}, {"nucleus": "⁶⁹Ga", "count": 12, "place_Å": "-5.46 5.46 -0.01", "from_the_nearest_atom_with_the_most_spin_Å": 7.72, "neighbours": "4 P at 2.35 to 2.36 Å", "spin_on_each_atom": {"HSE06": 0.003, "DD-PBE0": 0.004, "r²SCAN": 0.004, "PBEsol": 0.005, "PBEsol on the mesh": 0.005}, "spin_in_its_sphere_in_HSE06": {"p": 0.001}, "isotropic_a_MHz": {"HSE06": 2.77, "DD-PBE0": 3.49, "r²SCAN": 3.54, "PBEsol": 4.21, "PBEsol on the mesh": 4.22}, "axial_b_MHz": {"HSE06": 0.1, "DD-PBE0": 0.12, "r²SCAN": 0.13, "PBEsol": 0.15, "PBEsol on the mesh": 0.15}, "principal_values_in_HSE06_MHz": [2.97, 2.68, 2.67], "axis_of_b_in_HSE06": "-0.42 0.42 0.80"}, {"nucleus": "³¹P", "count": 12, "place_Å": "6.82 -1.37 -6.82", "from_the_nearest_atom_with_the_most_spin_Å": 9.74, "neighbours": "4 Ga at 2.35 to 2.36 Å", "spin_on_each_atom": {"HSE06": 0.002, "DD-PBE0": 0.003, "r²SCAN": 0.003, "PBEsol": 0.004, "PBEsol on the mesh": 0.004}, "isotropic_a_MHz": {"HSE06": 1.55, "DD-PBE0": 1.98, "r²SCAN": 2.21, "PBEsol": 2.55, "PBEsol on the mesh": 2.5}, "axial_b_MHz": {"HSE06": 0.09, "DD-PBE0": 0.1, "r²SCAN": 0.1, "PBEsol": 0.11, "PBEsol on the mesh": 0.12}, "principal_values_in_HSE06_MHz": [1.72, 1.48, 1.44], "axis_of_b_in_HSE06": "-0.64 0.42 0.64"}, {"nucleus": "⁶⁹Ga", "count": 6, "place_Å": "0.00 0.00 -5.44", "from_the_nearest_atom_with_the_most_spin_Å": 5.44, "neighbours": "4 P at 2.36 to 2.37 Å", "spin_on_each_atom": {"HSE06": 0.001, "DD-PBE0": 0.001, "r²SCAN": 0.001, "PBEsol": 0.002, "PBEsol on the mesh": 0.002}, "isotropic_a_MHz": {"HSE06": 1.03, "DD-PBE0": 1.26, "r²SCAN": 1.42, "PBEsol": 1.51, "PBEsol on the mesh": 1.51}, "axial_b_MHz": {"HSE06": 0.1, "DD-PBE0": 0.09, "r²SCAN": 0.09, "PBEsol": 0.08, "PBEsol on the mesh": 0.08}, "principal_values_in_HSE06_MHz": [1.23, 0.96, 0.9], "axis_of_b_in_HSE06": "0.00 0.00 1.00"}], "agreement_between_methods": {"about": "Each is against HSE06. The overlap is 1 − Σ|s − s′|/Σ(|s| + |s′|) over all atoms, and is 1 where their spins are the same. The counts and the mean are over the shells above that have a principal value of 5 MHz or more in HSE06, and the mean is of the changes' sizes, in the principal value whose axis lies nearest to that of HSE06's largest.", "DD-PBE0": {"overlap_of_the_atoms'_spins": 0.97, "shells_with_the_same_sign_of_a": "4 of 4", "same_strongest_shell": false, "mean_change_in_the_largest_principal_value_percent": 14}, "r²SCAN": {"overlap_of_the_atoms'_spins": 0.97, "shells_with_the_same_sign_of_a": "4 of 4", "same_strongest_shell": false, "mean_change_in_the_largest_principal_value_percent": 28}, "PBEsol": {"overlap_of_the_atoms'_spins": 0.93, "shells_with_the_same_sign_of_a": "4 of 4", "same_strongest_shell": false, "mean_change_in_the_largest_principal_value_percent": 28}}, "host_crystal": {"space_group": "F-43m", "primitive_cell_Å": ["2.7260 -2.7260 0.0000", "-2.7260 0.0000 -2.7260", "2.7260 2.7260 0.0000"], "supercell_matrix": [[-3, -6, -3], [-3, 0, 3], [-3, 0, -3]], "nearest_image_Å": 16.4}, "run_times": ["a rough start in PBEsol or PBEsol+U, an HSE06 relaxation, and the couplings in HSE06 and then in the three other methods, and in PBEsol on a mesh, in VASP (216 atoms): 17,365 s on 32 vCPUs (AMD EPYC)."]}